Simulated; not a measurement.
{"formula": "Mn2FeSi", "space_group": "I4/mmm", "property": "optical response and colour of a metal", "method": {"name": "r²SCAN", "program": "dft", "known_error": "In our tests on 21 metals, its reflectance near 633 nm missed the measured one by 4 percentage points in the median, but by 19 to 28 in copper, TiN and AuAl₂, and in an earlier test by 38 in VN."}, "notes": ["The spectrum is that of independent particles, without local fields or spin–orbit coupling. The free electrons' damping isn't calculated, but taken as 0.1 eV. The transitions between bands are smeared by 0.1 eV, and their lifetimes, which would smooth peaks and dips, are left out.", "A reflectance is a flat surface's at normal incidence, and the colour is that of its mirror reflection in daylight. They and ε are means over polarisations. The film is free-standing and has that mean ε, and the sunlight is AM1.5G. The sphere is far smaller than the wavelength, and a value for a range is a mean over photon energy.", "These are the figures of the magnetic order that is given, and can change much with that order. The plasma energy and colour can be far off if the moments are false.", "The lowest plasmon is taken as the first energy at which ε₁ rises through zero with an ε₂ under 2, or under 5 if that zero is sharp. The strongest peak of energy loss can lie far higher. Over 8 eV ε₁ often grazes zero, so the plasmon can be many eV wide, and another zero could have counted. Its energy hasn't been tested against measurement.", "The remaining notes are on the crystal's structure and ground state.", "r²SCAN puts the magnetic metals Cr, Fe and Co too low in energy beside many of their compounds, so one that has been made can seem unstable, most of all where that element is among its competing phases.", "r²SCAN can give a metal moments that are too large, or that the real one lacks, and can choose the wrong order.", "r²SCAN's large moments on Mn made several metals' volumes over 5% too large in our tests."], "structure": {"cell": {"a": 4.1, "c": 11.547}, "sites": [["Mn", "4c", 0, 0.5, 0], ["Mn", "4e", 0, 0, 0.1279], ["Fe", "4d", 0, 0.5, 0.25], ["Si", "4e", 0, 0, 0.3523]], "relaxed_in": "r²SCAN", "starting_structure": "a calculated one from the Alexandria database"}, "values": {"unscreened_plasma_energy_of_free_electrons_eV": 3.86, "least_unscreened_plasma_energy_over_polarisations_eV": 2.3, "polarisation_of_plasmon_and_onset": "across c", "lowest_plasmon_eV": 19.05, "interband_onset_eV": null, "reflectance_percent": {"450 nm": 52, "550 nm": 51, "633 nm": 51, "650 nm": 50}, "permittivity_at_633_nm": {"ε1": 7.5, "ε2": 21}, "interband_ε2": {"0.5 eV": 35, "0.75 eV": 30, "1 eV": 26, "1.25 eV": 27, "1.5 eV": 21, "2 eV": 21, "3 eV": 17, "5 eV": 8.6}, "colour_CIELAB": {"L*": 77, "a*": 0, "b*": 0, "C*": 0}, "sunlight_absorbed_by_an_opaque_piece_percent": 46, "daylight_through_a_10_nm_film_percent": 21, "width_of_hyperbolic_range_eV": 0.0, "absorption_of_a_small_sphere_in_water_um2_per_um3": {"400 to 700 nm": 12, "700 to 1350 nm": 5.2}, "mean_interband_ε2_from_800_to_2500_nm": 28}, "ground_state": {"method": "r²SCAN", "program": "dft", "energy_above_hull_meV_per_atom": 47, "magnetic_order": "ferrimagnetic"}, "notes_on_the_results": {"notes": ["The free electrons' plasma energy is 3.86 eV (4.4 across c and 2.3 along c). The plasmon is given for light polarised across c, where the crystal conducts best. That polarisation's ε₁ first rises through zero at 0.94 eV, but with an ε₂ of 29 that is too damped to count as a plasmon. The lowest zero that is sharp, or has little loss, is the plasmon at 19.05 eV.", "For light polarised across c, the ε₂ of the transitions between bands is already over 1 at 0.3 eV, the lowest energy that is looked at, so no onset is given. A clear window, in which it stays under 1 just above the plasmon, is looked for only where the plasmon lies under 5 eV.", "The absorption of a small sphere of it in water has no strong, clear peak between 0.5 and 5 eV, but rises to 54 μm² per μm³ by 5 eV. The sphere's plasmon needs ε₁ near −3.5 and a small ε₂.", "From 5.03 eV to 5.65 eV, ε₁ is negative for one polarisation and positive for another, and that is the widest of several such stretches. But to count as hyperbolic it has to be larger in size than ε₂ in both, and no such range is 0.05 eV wide. Within that stretch it comes nearest at 5.55 eV, where ε is −0.42 + 8.3i across c and 0.48 + 8.8i along c."]}, "run_times": {"this_property": ["r²SCAN single point with independent-particle optics (8 atoms, 864 k-points, 116 bands, k·p interpolation between the k-points, spin-polarised): 2.8 min on 4 vCPUs (AMD EPYC)."]}}